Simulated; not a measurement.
{"series": "Mn through sheets with one chalcogen vacancy in the upper face", "what_changes": "the sheet", "about": "These values are gathered from the members' own records, and the series may have further members that aren't given here. A pair of members is compared in the methods that have both. The methods disagree on it if two put it in opposite orders, each by more than any stated margin, and it's otherwise too close to tell if one is within that margin. Signs are counted likewise. A percentage is null where the mean size is within the margin. Agreement between methods doesn't show that they're right.", "quantities": [{"quantity": "the barrier for one neutral atom to pass through, from where it lands on the upper face (0 where it falls into the opening; a low one can hide a deep trap, as it leaves out the energy to get away), in eV", "methods_and_checks": ["Plane-wave PAW DFT in our DFT code, on a neutral, free-standing sheet. r²SCAN+rVV10 (in TaS₂ and NbS₂, rev-vdW-DF2) relaxed the minima and paths, which the learned potential PET-MAD-S 1.6 proposed, and the other functionals are single points at its structures. The barriers are unchecked, as we found no measured one for a metal's passage through a known opening. Against related measurements, mostly on supported sheets or bulk crystals, r²SCAN+rVV10 missed two of our marks. Taking a top under the free atom's energy plus 0.3 eV as passable, it gave 4 of 5 reported outcomes (3 of them inferred with DFT's help), but not the only one that was blocked, Au at bilayer silica. For K on graphene it gave a binding 46% (0.46 eV) stronger, and a height just over 7% lower, than those on graphite, against marks of 25% and 7%. It met our marks on 6 bond lengths in graphene's holes (1.2% off on average; 4 are EXAFS fits of N-doped carbon powders) and on adatoms' sites and magnetism (5 of 6 right, but not Co's site). The search can miss a lower path or minimum. A second one, with other random starts and twice the effort, moved 5 of 58 random cases' barriers by over 0.1 eV: one down by 0.4 eV (53%), and four up by 8 to 14%. Another learned potential led DFT to a barrier over 0.1 eV lower in 2 of 27 (by 4 to 5%), and to such a deeper minimum in 1 of 28 (by 7% of its binding). Cells about twice as large moved 10 barriers by 0.05 eV on average (1.5% of their mean, but 45% of the smallest), and their binding energies by up to 7%, though the cases that depend most on the k-mesh weren't among them. In 4 cases VASP, on the same structures, differed by up to 0.02 eV in the barrier (at most 8%) and up to 0.13 eV in the binding energy (29% of that one)."], "members": [{"member": "monolayer 1H-MoSe₂", "note": "In r²SCAN+rVV10 the cell's moment is 3 μB at the upper landing and 1 at the top, so the barrier assumes that the spin changes freely on the way.", "r²SCAN+rVV10": 3.31, "HSE06+rVV10": 3.93, "rev-vdW-DF2": 2.46, "RPBE": 2.84}, {"member": "monolayer 1H-MoTe₂", "note": "In r²SCAN+rVV10 the cell's moment is 3 μB at the upper landing and 1 at the top, so the barrier assumes that the spin changes freely on the way. In r²SCAN+rVV10 the opening holds the atom 2.9 eV more tightly than the perfect sheet does, so getting away costs more than passing. The highest band stopped early, with forces of up to 0.07 eV/Å, though its top had settled.", "r²SCAN+rVV10": 1.73, "HSE06+rVV10": 1.79, "rev-vdW-DF2": 1.38, "RPBE": 1.67}, {"member": "monolayer 1H-NbS₂", "note": "In rev-vdW-DF2 the cell's moment is 4 μB at the upper landing and 1 at the top, so the barrier assumes that the spin changes freely on the way.", "rev-vdW-DF2": 1.71, "r²SCAN+rVV10": 2.48, "RPBE": 1.72}, {"member": "monolayer 1H-TaS₂", "note": "In rev-vdW-DF2 the cell's moment is 4 μB at the upper landing and 1 at the top, so the barrier assumes that the spin changes freely on the way.", "rev-vdW-DF2": 2.06, "r²SCAN+rVV10": 2.96, "RPBE": 2.52}, {"member": "monolayer 1H-WSe₂", "note": "In r²SCAN+rVV10 the cell's moment is 3 μB at the upper landing and 1 at the top, so the barrier assumes that the spin changes freely on the way.", "r²SCAN+rVV10": 3.63, "HSE06+rVV10": 4.48, "rev-vdW-DF2": 2.79, "RPBE": 3.2}, {"member": "monolayer 1H-WS₂", "note": "In r²SCAN+rVV10 the cell's moment is 3 μB at the upper landing and 1 at the top, so the barrier assumes that the spin changes freely on the way.", "r²SCAN+rVV10": 5.47, "HSE06+rVV10": 6.33, "rev-vdW-DF2": 4.62, "RPBE": 5.0}, {"member": "monolayer 1T-HfSe₂", "r²SCAN+rVV10": 1.51, "HSE06+rVV10": 1.68, "rev-vdW-DF2": 1.11, "RPBE": 1.4}, {"member": "monolayer 1T-HfS₂", "r²SCAN+rVV10": 2.17, "HSE06+rVV10": 2.4, "rev-vdW-DF2": 1.73, "RPBE": 2.1}, {"member": "monolayer 1T-PtSe₂", "note": "On the way from below the atom meets a trap, out of which it has to climb about 1.7 eV in r²SCAN+rVV10, more than the barrier from that side. In r²SCAN+rVV10 the opening holds the atom 2.2 eV more tightly than the perfect sheet does, so getting away costs more than passing. The top is a crossing of two electronic states, and not a smooth saddle. Other functionals would put that crossing elsewhere, so their single points there are probably too low.", "r²SCAN+rVV10": 1.89, "HSE06+rVV10": 1.92, "rev-vdW-DF2": 1.75, "RPBE": 1.54}, {"member": "monolayer 1T-PtS₂", "note": "On the way from below the atom meets a trap, out of which it has to climb about 2.2 eV in r²SCAN+rVV10, more than the barrier from that side.", "r²SCAN+rVV10": 1.98, "HSE06+rVV10": 2.09, "rev-vdW-DF2": 1.86, "RPBE": 1.89}, {"member": "monolayer 1T-SnS₂", "note": "A trap lies on the path, out of which the atom has to climb about 1.9 eV in r²SCAN+rVV10, more than the barrier from above. On the way from below the atom meets a trap, out of which it has to climb about 1.8 eV in r²SCAN+rVV10, more than the barrier from that side. In r²SCAN+rVV10 the cell's moment is 5 μB at the upper landing and 3 at the top, so the barrier assumes that the spin changes freely on the way. The finer k-mesh moved r²SCAN+rVV10's barrier from 0.69 to 0.85 eV, so it probably depends on the cell's size too.", "r²SCAN+rVV10": 0.85, "HSE06+rVV10": 1.3, "rev-vdW-DF2": 0.28, "RPBE": 0.41}, {"member": "monolayer 1T-TiS₂", "note": "A trap lies on the path, out of which the atom has to climb about 2.0 eV in r²SCAN+rVV10, more than the barrier from above.", "r²SCAN+rVV10": 1.48, "HSE06+rVV10": 1.47, "rev-vdW-DF2": 1.34, "RPBE": 1.35}, {"member": "monolayer 1T-ZrS₂", "r²SCAN+rVV10": 1.86, "HSE06+rVV10": 1.94, "rev-vdW-DF2": 1.45, "RPBE": 1.56}, {"member": "monolayer GaS", "note": "A trap lies on the path, out of which the atom has to climb about 2.5 eV in r²SCAN+rVV10, more than the barrier from above. On the way from below the atom meets a trap, out of which it has to climb about 1.8 eV in r²SCAN+rVV10, more than the barrier from that side. In r²SCAN+rVV10 the opening holds the atom 2.6 eV more tightly than the perfect sheet does, so getting away costs more than passing.", "r²SCAN+rVV10": 1.95, "HSE06+rVV10": 1.9, "rev-vdW-DF2": 1.71, "RPBE": 1.79}, {"member": "monolayer InSe", "note": "From below the atom can stop at a height of -4.1 Å, but a way that never rises more than 0.1 eV above that leads on to a minimum that is 0.30 eV lower, in r²SCAN+rVV10 on the coarser k-mesh. So that minimum is taken as the landing. A trap lies on the path, out of which the atom has to climb about 1.0 eV in r²SCAN+rVV10, more than the barrier from above. On the way from below the atom meets a trap, out of which it has to climb about 0.7 eV in r²SCAN+rVV10, more than the barrier from that side. In r²SCAN+rVV10 the cell's moment is 3 μB at the upper landing and 5 at the top, so the barrier assumes that the spin changes freely on the way. In r²SCAN+rVV10 the opening holds the atom 2.0 eV more tightly than the perfect sheet does, so getting away costs more than passing.", "r²SCAN+rVV10": 0.64, "HSE06+rVV10": 0.48, "rev-vdW-DF2": 0.66, "RPBE": 0.8}], "agreement": {"margin": 0.1, "all methods": {"on_each_member's_sign": {"agree": 15, "disagree": 0}, "on_each_pair's_order": {"agree": 87, "disagree": 7, "too_close_to_tell": 11}}, "rev-vdW-DF2 against r²SCAN+rVV10": {"on_each_member's_sign": {"agree": 15, "disagree": 0}, "on_each_pair's_order": {"agree": 89, "disagree": 3, "too_close_to_tell": 13}, "mean_difference": -0.467, "mean_absolute_difference_as_percent_of_the_mean_size": 20.8, "mean_absolute_difference_in_changes_between_members_as_percent_of_their_mean_size": 28.1}, "RPBE against r²SCAN+rVV10": {"on_each_member's_sign": {"agree": 15, "disagree": 0}, "on_each_pair's_order": {"agree": 92, "disagree": 5, "too_close_to_tell": 8}, "mean_difference": -0.275, "mean_absolute_difference_as_percent_of_the_mean_size": 13.1, "mean_absolute_difference_in_changes_between_members_as_percent_of_their_mean_size": 20.6}, "HSE06+rVV10 against r²SCAN+rVV10": {"on_each_member's_sign": {"agree": 13, "disagree": 0}, "on_each_pair's_order": {"agree": 72, "disagree": 0, "too_close_to_tell": 6}, "mean_difference": 0.249, "mean_absolute_difference_as_percent_of_the_mean_size": 12.9, "mean_absolute_difference_in_changes_between_members_as_percent_of_their_mean_size": 28.1}}}, {"quantity": "the atom's binding energy in the deepest minimum that was found at the opening with the sheet's atoms in their places, from the free atom (positive where it binds), in eV", "methods_and_checks": ["Plane-wave PAW DFT in our DFT code, on a neutral, free-standing sheet. r²SCAN+rVV10 (in TaS₂ and NbS₂, rev-vdW-DF2) relaxed the minima and paths, which the learned potential PET-MAD-S 1.6 proposed, and the other functionals are single points at its structures. The barriers are unchecked, as we found no measured one for a metal's passage through a known opening. Against related measurements, mostly on supported sheets or bulk crystals, r²SCAN+rVV10 missed two of our marks. Taking a top under the free atom's energy plus 0.3 eV as passable, it gave 4 of 5 reported outcomes (3 of them inferred with DFT's help), but not the only one that was blocked, Au at bilayer silica. For K on graphene it gave a binding 46% (0.46 eV) stronger, and a height just over 7% lower, than those on graphite, against marks of 25% and 7%. It met our marks on 6 bond lengths in graphene's holes (1.2% off on average; 4 are EXAFS fits of N-doped carbon powders) and on adatoms' sites and magnetism (5 of 6 right, but not Co's site). The search can miss a lower path or minimum. A second one, with other random starts and twice the effort, moved 5 of 58 random cases' barriers by over 0.1 eV: one down by 0.4 eV (53%), and four up by 8 to 14%. Another learned potential led DFT to a barrier over 0.1 eV lower in 2 of 27 (by 4 to 5%), and to such a deeper minimum in 1 of 28 (by 7% of its binding). Cells about twice as large moved 10 barriers by 0.05 eV on average (1.5% of their mean, but 45% of the smallest), and their binding energies by up to 7%, though the cases that depend most on the k-mesh weren't among them. In 4 cases VASP, on the same structures, differed by up to 0.02 eV in the barrier (at most 8%) and up to 0.13 eV in the binding energy (29% of that one)."], "members": [{"member": "monolayer 1H-MoSe₂", "r²SCAN+rVV10": 3.53, "HSE06+rVV10": 3.41, "rev-vdW-DF2": 3.4, "RPBE": 2.83}, {"member": "monolayer 1H-MoTe₂", "note": "The highest band stopped early, with forces of up to 0.07 eV/Å, though its top had settled.", "r²SCAN+rVV10": 3.77, "HSE06+rVV10": 3.72, "rev-vdW-DF2": 3.61, "RPBE": 3.06}, {"member": "monolayer 1H-NbS₂", "rev-vdW-DF2": 3.54, "r²SCAN+rVV10": 3.45, "RPBE": 2.96}, {"member": "monolayer 1H-TaS₂", "rev-vdW-DF2": 3.2, "r²SCAN+rVV10": 3.07, "RPBE": 2.58}, {"member": "monolayer 1H-WSe₂", "r²SCAN+rVV10": 3.31, "HSE06+rVV10": 3.01, "rev-vdW-DF2": 3.26, "RPBE": 2.66}, {"member": "monolayer 1H-WS₂", "r²SCAN+rVV10": 3.22, "HSE06+rVV10": 2.91, "rev-vdW-DF2": 3.19, "RPBE": 2.59}, {"member": "monolayer 1T-HfSe₂", "r²SCAN+rVV10": 2.57, "HSE06+rVV10": 2.29, "rev-vdW-DF2": 2.42, "RPBE": 2.0}, {"member": "monolayer 1T-HfS₂", "r²SCAN+rVV10": 2.77, "HSE06+rVV10": 2.13, "rev-vdW-DF2": 3.04, "RPBE": 2.47}, {"member": "monolayer 1T-PtSe₂", "note": "The top is a crossing of two electronic states, and not a smooth saddle. Other functionals would put that crossing elsewhere, so their single points there are probably too low.", "r²SCAN+rVV10": 4.28, "HSE06+rVV10": 3.9, "rev-vdW-DF2": 3.99, "RPBE": 3.32}, {"member": "monolayer 1T-PtS₂", "note": "In r²SCAN+rVV10 a minimum with an atom of the sheet out of its place lies 0.2 eV deeper.", "r²SCAN+rVV10": 4.04, "HSE06+rVV10": 3.67, "rev-vdW-DF2": 3.78, "RPBE": 3.1}, {"member": "monolayer 1T-SnS₂", "note": "In r²SCAN+rVV10 a minimum with an atom of the sheet out of its place lies 0.1 eV deeper. The finer k-mesh moved r²SCAN+rVV10's barrier from 0.69 to 0.85 eV, so it probably depends on the cell's size too.", "r²SCAN+rVV10": 4.34, "HSE06+rVV10": 3.46, "rev-vdW-DF2": 4.61, "RPBE": 3.93}, {"member": "monolayer 1T-TiS₂", "note": "In r²SCAN+rVV10 a minimum away from the opening lies 0.08 eV deeper.", "r²SCAN+rVV10": 3.36, "HSE06+rVV10": 2.88, "rev-vdW-DF2": 3.3, "RPBE": 2.85}, {"member": "monolayer 1T-ZrS₂", "note": "In r²SCAN+rVV10 a minimum away from the opening lies 0.12 eV deeper.", "r²SCAN+rVV10": 3.03, "HSE06+rVV10": 2.43, "rev-vdW-DF2": 3.26, "RPBE": 2.69}, {"member": "monolayer GaS", "r²SCAN+rVV10": 2.89, "HSE06+rVV10": 2.02, "rev-vdW-DF2": 3.12, "RPBE": 2.54}, {"member": "monolayer InSe", "r²SCAN+rVV10": 2.74, "HSE06+rVV10": 2.03, "rev-vdW-DF2": 2.92, "RPBE": 2.44}], "agreement": {"margin": 0.1, "all methods": {"on_each_member's_sign": {"agree": 15, "disagree": 0}, "on_each_pair's_order": {"agree": 78, "disagree": 8, "too_close_to_tell": 19}}, "rev-vdW-DF2 against r²SCAN+rVV10": {"on_each_member's_sign": {"agree": 15, "disagree": 0}, "on_each_pair's_order": {"agree": 87, "disagree": 0, "too_close_to_tell": 18}, "mean_difference": 0.018, "mean_absolute_difference_as_percent_of_the_mean_size": 5.0, "mean_absolute_difference_in_changes_between_members_as_percent_of_their_mean_size": 35.5}, "RPBE against r²SCAN+rVV10": {"on_each_member's_sign": {"agree": 15, "disagree": 0}, "on_each_pair's_order": {"agree": 87, "disagree": 0, "too_close_to_tell": 18}, "mean_difference": -0.557, "mean_absolute_difference_as_percent_of_the_mean_size": 16.6, "mean_absolute_difference_in_changes_between_members_as_percent_of_their_mean_size": 37.7}, "HSE06+rVV10 against r²SCAN+rVV10": {"on_each_member's_sign": {"agree": 13, "disagree": 0}, "on_each_pair's_order": {"agree": 64, "disagree": 6, "too_close_to_tell": 8}, "mean_difference": -0.461, "mean_absolute_difference_as_percent_of_the_mean_size": 13.7, "mean_absolute_difference_in_changes_between_members_as_percent_of_their_mean_size": 44.7}}}]}